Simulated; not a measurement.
{"formula": "CsN3S2O4", "space_group": "P2_1/c", "property": "refractive index and optical absorption", "method": {"name": "r²SCAN by independent particles, moved to HSE06's gap, without excitons, local fields, phonons or spin–orbit coupling", "program": "dft", "known_error": "In our tests on 54 crystals with direct gaps over 1.2 eV, it missed the refractive index measured below the gap by 3% on average, while Abbe numbers were about a quarter too high, and absorption near the edge was often only half the measured."}, "notes": ["Local fields, which are strong in a molecule or a molecular ion, would lower the index most along its bonds, and can halve the birefringence.", "The onsets share the error of HSE06's gap. In our tests on 150 semiconductors to which it gave 1 to 4 eV, HSE06 missed the measured gap by 0.3 eV on average, and was up to about 1 eV too narrow in ionic ones.", "Coordinates of k are in the reciprocal axes of the conventional cell.", "The remaining notes are on the crystal's structure and ground state.", "r²SCAN makes azides too stable beside N₂. So an azide can seem stable though the real one would release energy by giving off N₂.", "The gap in r²SCAN is typically 20 to 30% too narrow, by our tests."], "structure": {"cell": {"a": 9.128, "b": 10.517, "c": 8.181, "beta": 109.49}, "sites": [["Cs", "4e", 0.2015, 0.0819, 0.3999], ["N", "4e", 0.0495, 0.7166, 0.9218], ["N", "4e", 0.1407, 0.7216, 0.5203], ["N", "4e", 0.2371, 0.6545, 0.6191], ["S", "4e", 0.2802, 0.0037, 0.9373], ["S", "4e", 0.4561, 0.7286, 0.2338], ["O", "4e", 0.1678, 0.5411, 0.2752], ["O", "4e", 0.228, 0.1109, 0.0165], ["O", "4e", 0.4356, 0.6363, 0.0946], ["O", "4e", 0.432, 0.1713, 0.7616]], "relaxed_in": "r²SCAN", "starting_structure": "a measured one from the Crystallography Open Database"}, "values": {"refractive_index_at_long_wavelengths": 1.79, "electronic_permittivity": 3.19, "refractive_index_at_589_nm": 1.85, "refractive_index_at_589_nm_by_polarisation": {"at 20° from c": 1.64, "along b": 1.91, "at 40° from a": 1.99}, "birefringence_at_long_wavelengths": 0.295, "birefringence_at_589_nm": 0.348, "abbe_number": 15, "onset_of_direct_absorption_at_1_per_μm_eV": 4.03, "onset_above_band_gap_eV": 0.06, "onset_of_direct_absorption_at_10_per_μm_eV": 4.03, "direct_absorption_at_589_nm_per_μm": 0, "efficiency_of_an_ideal_solar_cell_0.5_μm_thick_by_direct_absorption_percent": 0.0}, "ground_state": {"method": "r²SCAN", "program": "dft", "energy_above_hull_meV_per_atom": 306, "magnetic_order": "none"}, "notes_on_the_results": {"notes": ["Every transition is moved up by 0.93 eV, which makes the least direct gap 4.03 eV, as in HSE06. The band gap in HSE06 is 3.97 eV, and without phonons nothing is absorbed between the two.", "The transition across r²SCAN's least direct gap, at the zone-boundary point k = (0.5, 0, 0), is weak: its Kane energy 2|p|²/m is 0.24 eV, as a mean over polarisations. Several states lie at each end, and the Kane energy is summed over those at one end. The first transition at that point whose mean Kane energy is 1 eV or more lies 0.26 eV higher. But absorption is strong just above that gap, so the transition across the least direct gap doesn't describe the edge.", "The polarisations' onsets lie close together: their spread, from where one reaches 1 per μm to where all do, is 0.01 eV.", "Up to 11 eV, the mean ε₂, smoothed by 0.1 eV, has peaks of 6.1 at 4.4 eV, 1.2 at 6.0 eV, 3.9 at 6.7 eV and 2.3 at 9.5 eV."]}, "run_times": {"this_property": ["HSE06 single point with band energies (40 atoms, 8 k-points, bands at 4 k-points): 37 s on 32 vCPUs (Intel Xeon).", "r²SCAN single point with independent-particle optics (40 atoms, 24 k-points, 265 bands, k·p interpolation between the k-points): 33 s on 16 vCPUs (AMD EPYC).", "r²SCAN single point with independent-particle optics (40 atoms, 24 k-points, 1 k-point for the optics, 70 empty bands): 26 s on 16 vCPUs (AMD EPYC).", "Together these used 35 vCPU-minutes."]}}